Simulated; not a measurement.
{"formula": "Na2InAlF6", "space_group": "R3", "property": "relaxed structure and formation energy", "method": {"name": "r²SCAN", "program": "dft", "known_error": "On oxides and halides in our tests, it missed measured formation enthalpies by 0.07 eV per atom and volumes by 1% on average. Its competing phases and elements may have used any of our builds. Put on one zero, their energies agreed within 0.13 meV per atom in nine of ten, but about one magnetic run in fifty ended in another state."}, "notes": ["A learned potential took the relaxation's first steps, and DFT finished it. No distortion of lower symmetry was looked for, except any that an order of spins or orbitals brings, so the crystal may be unstable against one.", "The hull is built from a list of measured and predicted phases of these elements, in the same method. Most of those were relaxed by a learned potential and then loosely by DFT, which in a few left the potential's cell as it was.", "A label such as Na1 counts that element's sites, in the structure's order.", "The formation energy is relative to bcc Na, tetragonal In, fcc Al and F₂ molecules.", "The gap of a halide in r²SCAN is typically 25 to 35% too narrow, by our tests."], "structure": {"cell": {"a": 5.586, "c": 15.927}, "sites": [["Na", "3a", 0, 0, 0], ["Na", "3a", 0, 0, 0.4645], ["In", "3a", 0, 0, 0.2092], ["Al", "3a", 0, 0, 0.663], ["F", "9b", 0.0556, 0.7725, 0.5913], ["F", "9b", 0.082, 0.3751, 0.3884]], "relaxed_in": "r²SCAN", "before_relaxation": {"source": "a calculated one from the Alexandria database", "space_group": "R3", "cell": {"a": 5.723, "c": 15.994}, "sites": [["Na", "3a", 0, 0, 0], ["Na", "3a", 0, 0, 0.469], ["In", "3a", 0, 0, 0.2096], ["Al", "3a", 0, 0, 0.6725], ["F", "9b", 0.0399, 0.7653, 0.6001], ["F", "9b", 0.0756, 0.3853, 0.3991]]}}, "values": {"formation_energy_eV_per_atom": -3.09, "energy_above_hull_meV_per_atom": 72, "cohesive_energy_eV_per_atom": 4.43, "band_gap_eV": 4.0, "gap_is_direct": false, "least_direct_gap_eV": 4.22, "density_g_per_cm3": 3.49, "volume_Å3_per_atom": 14.35, "magnetic_order": "none", "dimensions_of_bonding": 3, "is_polar": true, "nearest_neighbours_Å": {"Al–F": 1.79, "Na–F": 2.26, "In–F": 2.45}, "neighbours": {"Na1": "6 F (3 at 2.26 and 3 at 2.38 Å)", "Na2": "6 F (3 at 2.26 and 3 at 2.49 Å)", "In": "3 F at 2.45 Å [InF₃ trigonal pyramid]", "Al": "6 F (3 at 1.79 and 3 at 1.85 Å) [AlF₆ octahedron, angles 86 to 95°]", "F1": "1 Al at 1.85 Å, 2 Na at 2.26 and 2.49 Å and 1 In at 2.45 Å", "F2": "1 Al at 1.79 Å and 2 Na at 2.26 and 2.38 Å"}, "shortest_distances_of_other_pairs_Å": {"Na–Al": 3.16, "Na–In": 3.33, "In–Al": 3.75, "Na–Na": 3.84}, "lowest_mixture_of_other_formulas": [{"formula": "Na5Al3F14", "space_group": "P4/mnc", "share_of_atoms": 0.55, "formation_energy_eV_per_atom": -3.521, "structure_is_from": "the Materials Project"}, {"formula": "Na3AlF6", "space_group": "P2_1/c", "share_of_atoms": 0.25, "formation_energy_eV_per_atom": -3.403, "structure_is_from": "the Materials Project"}, {"formula": "InF2", "space_group": "C2/c", "share_of_atoms": 0.15, "formation_energy_eV_per_atom": -2.498, "structure_is_from": "Alexandria"}, {"formula": "In", "share_of_atoms": 0.05}], "energy_above_that_mixture_meV_per_atom": 72}, "notes_on_the_results": {"notes": ["Through its 6 F, Na1 shares edges with 3 Al, and corners with 6 Na (Na–F–Na 112 to 147°) and 3 In. Through its 6 F, Na2 shares a face with 1 Al, and corners with 6 Na (Na–F–Na 112 to 147°), 3 In and 3 Al. Through its 3 F, In shares corners with 6 Na and 3 Al. Through its 6 F, Al shares a face with 1 Na, edges with 3 Na, and corners with 3 Na and 3 In.", "Another structure of this formula, one from the Materials Project in space group Fm-3m, lies 177 meV per atom above the crystal.", "No moments survive from a start with parallel spins.", "The band gap is indirect, from a point near k = (0.33, 0.33, 0) to the zone-boundary point k = (0, 0, 1.5). The least direct gap lies at the zone-boundary point k = (0, 0, 1.5). Here k is in the reciprocal axes of the conventional cell."]}, "run_times": {"relaxation_and_ground_state": ["The learned potential PET-MAD, first guess at the structure, which DFT may not use (10 atoms): 9 s on 4 vCPUs (Intel Xeon).", "r²SCAN single point, 2 runs (10 atoms): 14 s (4×4×4 k-mesh, spin-polarised) and 25 s (320 k-points) on 4 vCPUs (Intel Xeon).", "r²SCAN relaxation (10 atoms, 4×4×4 k-mesh, 7 steps): 19 s on 4 vCPUs (Intel Xeon).", "r²SCAN single point with band energies, 2 runs (10 atoms, 4×4×4 k-mesh): 12 s (bands at 42 k-points) and 21 s (bands at 90 k-points) on 4 vCPUs (Intel Xeon).", "Together these used 6.7 vCPU-minutes."]}}